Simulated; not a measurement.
{"formula": "Mg7Cu", "space_group": "P-6m2", "property": "optical response and colour of a metal", "method": {"name": "r²SCAN", "program": "dft", "known_error": "In our tests on 21 metals, its reflectance near 633 nm missed the measured one by 4 percentage points in the median, but by 19 to 28 in copper, TiN and AuAl₂, and in an earlier test by 38 in VN."}, "notes": ["The spectrum is that of independent particles, without local fields or spin–orbit coupling. The free electrons' damping isn't calculated, but taken as 0.1 eV. The transitions between bands are smeared by 0.1 eV, and their lifetimes, which would smooth peaks and dips, are left out.", "A reflectance is a flat surface's at normal incidence, and the colour is that of its mirror reflection in daylight. They and ε are means over polarisations. The film is free-standing and has that mean ε, and the sunlight is AM1.5G. The sphere is far smaller than the wavelength, and a value for a range is a mean over photon energy.", "The lowest plasmon is taken as the first energy at which ε₁ rises through zero with an ε₂ under 2, or under 5 if that zero is sharp. The strongest peak of energy loss can lie far higher. Over 8 eV ε₁ often grazes zero, so the plasmon can be many eV wide, and another zero could have counted. Its energy hasn't been tested against measurement."], "structure": {"cell": {"a": 6.173, "c": 4.958}, "sites": [["Mg", "1a", 0, 0, 0], ["Mg", "3j", 0.4942, 0.5058, 0], ["Mg", "3k", 0.8338, 0.1662, 0.5], ["Cu", "1d", "1/3", "2/3", 0.5]], "relaxed_in": "r²SCAN", "starting_structure": "a calculated one from the Alexandria database"}, "values": {"unscreened_plasma_energy_of_free_electrons_eV": 6.33, "least_unscreened_plasma_energy_over_polarisations_eV": 6.19, "polarisation_of_plasmon_and_onset": "none, as they are those of the mean ε", "lowest_plasmon_eV": 11.15, "interband_onset_eV": null, "reflectance_percent": {"450 nm": 89, "550 nm": 89, "633 nm": 88, "650 nm": 88}, "permittivity_at_633_nm": {"ε1": -34, "ε2": 14}, "interband_ε2": {"0.5 eV": 43, "0.75 eV": 35, "1 eV": 124, "1.25 eV": 63, "1.5 eV": 39, "2 eV": 12, "3 eV": 3.4, "5 eV": 0.88}, "plasmonic_quality_−ε1/ε2_at_633_nm": 2.5, "colour_CIELAB": {"L*": 96, "a*": 0, "b*": 0, "C*": 0}, "sunlight_absorbed_by_an_opaque_piece_percent": 14, "daylight_through_a_10_nm_film_percent": 21, "width_of_hyperbolic_range_eV": 0.0, "absorption_of_a_small_sphere_in_water_um2_per_um3": {"400 to 700 nm": 5.6, "700 to 1350 nm": 1.4}, "mean_interband_ε2_from_800_to_2500_nm": 63}, "ground_state": {"method": "r²SCAN", "program": "dft", "energy_above_hull_meV_per_atom": 73, "magnetic_order": "none"}, "notes_on_the_results": {"notes": ["The free electrons' plasma energy is 6.33 eV (6.2 across c and 6.6 along c). The mean ε₁ first rises through zero at 0.77 eV, but with an ε₂ of 50 that is too damped to count as a plasmon. The lowest zero that is sharp, or has little loss, is the plasmon at 11.15 eV.", "Up to 8 eV, the mean ε₂ of the transitions between bands has a local peak of 124 at 1.0 eV. It is already over 1 at 0.3 eV, the lowest energy that is looked at, so no onset is given. But it falls under 1 higher up. Counting only energies below 5 eV, it stays there longest from 4.80 eV, and that stretch lasts up to 20 eV, as far as is looked. A clear window, in which it stays under 1 just above the plasmon, is looked for only where the plasmon lies under 5 eV.", "The absorption of a small sphere of it in water has no strong, clear peak between 0.5 and 5 eV, but rises to 394 μm² per μm³ by 5 eV. The sphere's plasmon needs ε₁ near −3.5 and a small ε₂."]}, "run_times": {"this_property": ["r²SCAN single point with independent-particle optics (8 atoms, 441 k-points, 95 bands, k·p interpolation between the k-points): 63 s on 4 vCPUs (AMD EPYC)."]}}